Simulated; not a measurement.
{"formula": "Nb3Mo(PO4)6", "space_group": "R3", "property": "electric field gradients and quadrupole couplings", "method": {"name": "r²SCAN+U (U = 2.7 eV on Mo)", "program": "dft", "known_error": "In our tests on 74 crystals, none a known magnet or with a U, 83 quadrupole couplings lay typically 10% from the measured ones, but small ones can be far off, and in four salts with nearly degenerate d orbitals Fe's Mössbauer splittings were mostly 1.6 to 3 times too large."}, "notes": ["The gradients are for atoms at rest. Vzz is the tensor's principal value of largest size. A coupling is the size of eQVzz/h, for the isotope's tabulated quadrupole moment Q (Stone, IAEA, INDC(NDS)-0833, 2021). A site's number counts its element's sites in the structure's order.", "The gradients are those of the magnetic state, whose order, uneven filling of the orbitals or slight distortion can give a site a gradient or an asymmetry that the structure's symmetry forbids. Where it makes a site's atoms differ, the largest is given. An NQR line leaves out the hyperfine field of that order, which would split it.", "The remaining notes are on the crystal's structure and ground state.", "The gap in r²SCAN+U may be too narrow, but a U on Mo or W can also open a gap in a crystal that is really a metal.", "r²SCAN+U can choose the wrong magnetic order, or give one to a crystal that really has none."], "caution": "The crystal's structure or ground state is in some doubt; see the notes after the results.", "structure": {"cell": {"a": 8.69, "c": 22.347}, "sites": [["Nb", "3a", 0, 0, 0], ["Nb", "3a", 0, 0, 0.216], ["Nb", "3a", 0, 0, 0.4984], ["Mo", "3a", 0, 0, 0.7151], ["P", "9b", 0.0502, 0.6627, 0.774], ["P", "9b", 0.0519, 0.3832, 0.2752], ["O", "9b", -0.0024, 0.1875, 0.263], ["O", "9b", 0.0209, 0.1945, 0.5516], ["O", "9b", 0.058, 0.8372, 0.7687], ["O", "9b", 0.0496, 0.8463, 0.053], ["O", "9b", 0.1607, 0.6852, 0.1151], ["O", "9b", 0.1497, 0.6608, 0.8305], ["O", "9b", 0.1755, 0.4571, 0.619], ["O", "9b", 0.1722, 0.4456, 0.3283]], "relaxed_in": "r²SCAN+U (U = 2.7 eV on Mo)", "starting_structure": "a guess, made by putting other elements into another crystal's structure, and relaxing or resizing it with learned potentials"}, "values": {"sites": {"Nb1": {"Vzz_1e21_V_per_m2": 2.15, "asymmetry": 0.0, "Vzz_axis": "along c", "isotope": "93Nb", "quadrupole_coupling_size_MHz": 16.6, "highest_NQR_line_MHz": 2.77}, "Nb2": {"Vzz_1e21_V_per_m2": 2.42, "asymmetry": 0.0, "Vzz_axis": "along c", "isotope": "93Nb", "quadrupole_coupling_size_MHz": 18.7, "highest_NQR_line_MHz": 3.12}, "Nb3": {"Vzz_1e21_V_per_m2": -0.029, "asymmetry": 0.0, "Vzz_axis": "along c", "isotope": "93Nb", "quadrupole_coupling_size_MHz": 0.226, "highest_NQR_line_MHz": 0.038}, "Mo": {"Vzz_1e21_V_per_m2": 0.49, "asymmetry": 0.0, "isotope": "95Mo", "quadrupole_coupling_size_MHz": 0.258, "highest_NQR_line_MHz": 0.077}, "P1": {"Vzz_1e21_V_per_m2": -3.35, "asymmetry": 0.32}, "P2": {"Vzz_1e21_V_per_m2": -2.81, "asymmetry": 0.34}, "O1": {"Vzz_1e21_V_per_m2": 9.32, "asymmetry": 0.06, "isotope": "17O", "quadrupole_coupling_size_MHz": 5.77, "highest_NQR_line_MHz": 1.73}, "O2": {"Vzz_1e21_V_per_m2": 9.84, "asymmetry": 0.03, "isotope": "17O", "quadrupole_coupling_size_MHz": 6.09, "highest_NQR_line_MHz": 1.83}, "O3": {"Vzz_1e21_V_per_m2": 9.7, "asymmetry": 0.12, "isotope": "17O", "quadrupole_coupling_size_MHz": 6.0, "highest_NQR_line_MHz": 1.8}, "O4": {"Vzz_1e21_V_per_m2": 9.76, "asymmetry": 0.11, "isotope": "17O", "quadrupole_coupling_size_MHz": 6.04, "highest_NQR_line_MHz": 1.81}, "O5": {"Vzz_1e21_V_per_m2": 9.29, "asymmetry": 0.07, "isotope": "17O", "quadrupole_coupling_size_MHz": 5.75, "highest_NQR_line_MHz": 1.72}, "O6": {"Vzz_1e21_V_per_m2": 9.66, "asymmetry": 0.11, "isotope": "17O", "quadrupole_coupling_size_MHz": 5.98, "highest_NQR_line_MHz": 1.79}, "O7": {"Vzz_1e21_V_per_m2": 9.46, "asymmetry": 0.07, "isotope": "17O", "quadrupole_coupling_size_MHz": 5.86, "highest_NQR_line_MHz": 1.76}, "O8": {"Vzz_1e21_V_per_m2": 9.61, "asymmetry": 0.12, "isotope": "17O", "quadrupole_coupling_size_MHz": 5.95, "highest_NQR_line_MHz": 1.78}}}, "ground_state": {"method": "r²SCAN+U", "program": "dft", "energy_above_hull_meV_per_atom": 0, "magnetic_order": "ferromagnetic", "kind_of_order_is_decided_in_this_method": false}, "notes_on_the_results": {"notes": ["By Löwdin's projections, Nb1's d orbitals hold 2.88 electrons, and dxy + dx²−y² − (dxz + dyz)/2 − dz² is +0.01, with z along the axis of Vzz; Nb2's d orbitals hold 2.89 electrons, and dxy + dx²−y² − (dxz + dyz)/2 − dz² is +0.02, with z along the axis of Vzz; Nb3's d orbitals hold 2.88 electrons, and dxy + dx²−y² − (dxz + dyz)/2 − dz² is +0.02, with z along the axis of Vzz. These counts move charge from anions to cations, so they compare only between sites with like neighbours, and to about 0.03 electron. A positive imbalance makes Vzz more positive, but uneven p orbitals, which aren't counted, often outweigh it.", "The remaining notes are on the crystal's structure and ground state.", "The magnetic order is undecided, since the lowest states are too close to rank with confidence. The spins lie 8.7 Å or more apart and hardly couple, so they would be paramagnetic at all but the lowest temperatures."]}, "run_times": {"this_property": ["r²SCAN+U single point with electric field gradients (34 atoms, 98 k-points, spin-polarised): 44 s on 16 vCPUs (AMD EPYC).", "r²SCAN+U single point (34 atoms, 98 k-points, spin-polarised): 57 s on 16 vCPUs (AMD EPYC).", "Together these used 27 vCPU-minutes."]}}